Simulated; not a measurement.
{"formula": "Co2Al5", "space_group": "P6_3/mmc", "property": "relaxed structure and ground state", "method": {"name": "optB88-vdW", "program": "VASP 6.6.1", "in_general": "The crystal is relaxed with density functional theory in VASP, a plane-wave PAW code, using optB88-vdW, a nonlocal van der Waals functional, with spin. DFT starts from a learned potential's guess (PET-MAD or PET-OMat) where that lies near the starting structure, and from the starting structure too where the guess goes far. A few collinear magnetic orders are tried wherever a moment survives, and the relaxation keeps the starting symmetry unless such an order lowers it. All this is at 0 K, for perfectly ordered crystals, without zero-point energy, spin–orbit coupling or a Hubbard U. VASP gives the energies, forces and stresses, and our own optimiser moves the atoms and the cell, with the stress corrected for the finite cutoff."}, "structure": {"cell": {"a": 7.671, "c": 7.574}, "sites": [["Co", "2c", "1/3", "2/3", 0.25], ["Co", "6h", 0.8712, 0.7424, 0.25], ["Al", "2a", 0, 0, 0], ["Al", "6h", 0.5316, 0.0632, 0.25], ["Al", "12k", 0.1942, 0.3884, 0.0601]], "relaxed_in": "optB88-vdW", "starting_structure": "a measured one from the Crystallography Open Database", "before_relaxation": {"space_group": "P6_3/mmc", "cell": {"a": 7.656, "c": 7.539}, "sites": [["Co", "2c", "1/3", "2/3", 0.25], ["Co", "6h", 0.872, 0.744, 0.25], ["Al", "2a", 0, 0, 0], ["Al", "6h", 0.533, 0.066, 0.25], ["Al", "12k", 0.196, 0.392, 0.061]]}}, "values": {"volume_Å3_per_atom": 13.78, "density_g_per_cm3": 4.35, "formation_energy_eV_per_atom": -0.475, "band_gap_eV": 0.0, "magnetic_order": "none"}, "measured": ["Measured at an unlisted temperature: a = 7.656 Å and c = 7.539 Å (Bradley and Cheng, Zeitschrift für Kristallographie, 1938; COD 1010445). Cells that old were often given in kX units, and so may be 0.2% too short. The relaxed volume is 0.9% larger. In the measured cell, the relaxed fractional coordinates put every atom within 0.03 Å of its measured place."], "notes_on_the_results": {"notes": ["Relaxed Co₂Al₅: space group P6_3/mmc, 28 atoms in the primitive cell, 13.78 Å³ per atom, 4.35 g/cm³", "Neighbours: Co1 has 9 Al (6 at 2.34 and 3 at 2.63 Å). Co2 has 10 Al at 2.39 to 2.69 Å and 2 Co at 2.96 Å [icosahedron]. Al1 has 6 Co at 2.55 Å and 6 Al at 2.62 Å [icosahedron]. Al2 has 3 Co (2 at 2.39 and 1 at 2.63 Å) and 10 Al (4 at 2.75, 4 at 2.97 and 2 at 3.11 Å). Al3 has 4 Co (1 at 2.34, 1 at 2.50 and 2 at 2.69 Å) and 8 Al at 2.62 to 2.97 Å.", "Formation energy: −0.475 eV per atom, from ferromagnetic hcp Co (space group P6_3/mmc) and fcc Al (space group Fm-3m).", "Magnetism: no moments. No lower state came from starting with parallel or opposed spins.", "Band gap (optB88-vdW): none, so it is a metal. The density of states at the Fermi level, averaged over about 0.1 eV, is 0.12 per eV per atom."]}, "run_times": {"this_calculation": ["The learned potential PET-OMat, first guess at the structure, which DFT may not use (28 atoms): 12 s on 4 vCPUs (AMD EPYC).", "VASP, optB88-vdW single point, 10 runs: from 1.8 min (28 atoms, 80 k-points, light settings) to 21 min (56 atoms, 48 k-points, spin-polarised, light settings) on 32 vCPUs, summing to 57 min.", "The learned potential PET-OMat, finite-difference Hessian to precondition DFT's relaxation, 2 runs (28 atoms): 10 s each on 4 vCPUs (Intel Xeon).", "VASP, optB88-vdW relaxation, 2 runs (28 atoms, 4 steps): 9.5 min (162 k-points) and 18 min (4×4×4 k-mesh) on 32 vCPUs (Intel Xeon).", "VASP, optB88-vdW single point with band energies (28 atoms, 150 k-points, bands at 56 k-points): 6.2 min on 32 vCPUs (Intel Xeon).", "Together these used 48 vCPU-hours."]}}